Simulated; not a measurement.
{"formula": "CsCaP3O9", "space_group": "Pnma", "property": "phonon spectrum", "method": {"name": "harmonic phonons by finite displacements in r²SCAN", "program": "The DFT code for the forces and phonopy 4.13 for the interpolation, with our own scripts for the force constants and sums", "known_error": "In our tests of r²SCAN on insulators without moments, the highest optical frequency at Γ, without any longitudinal shift, was typically 1.3% from the measured one (91 crystals) and the entropy at 298 K 1.2% (62), with nine in ten within about 6 and 4%, but one soft polar mode was 30% too low."}, "notes": ["The force constants are from frozen waves at 8 distinct wavevectors, on a superlattice that is at least 15 Å across.", "The LO–TO splitting is from Born charges and ε∞ found by perturbation theory with r²SCAN.", "The sums over the modes are given whether or not the crystal survives to each temperature, and leave out anharmonicity and thermal expansion.", "An instability between the calculated wavevectors could be missed, as could a weak one to a uniform strain.", "The Debye temperature is that of a Debye spectrum with the same mean frequency, and can lie far from the usual one, which rests on the sound waves.", "The dispersion's lines are in the reciprocal axes of the conventional cell, and run from Γ up to the wave that doubles the primitive cell. A point with * is interpolated, which is least sure for the lowest branches, and can make a real mode imaginary. At ζ = 0 the longitudinal modes have their shift for that direction. Only the lowest and the highest modes are listed, and … stands for the rest.", "Wavevectors q are in the reciprocal axes of the conventional cell.", "The remaining notes are on the crystal's structure and ground state.", "The gap in r²SCAN is typically 20 to 30% too narrow, by our tests."], "structure": {"cell": {"a": 9.978, "b": 7.581, "c": 12.726}, "sites": [["Cs", "4c", 0.1075, 0.25, 0.0861], ["Ca", "4c", 0.4874, 0.25, 0.7231], ["P", "4c", 0.2133, 0.25, 0.5423], ["P", "8d", 0.2498, 0.0526, 0.3517], ["O", "4c", 0.1122, 0.25, 0.6267], ["O", "4c", 0.2886, 0.25, 0.3146], ["O", "4c", 0.3593, 0.25, 0.5675], ["O", "8d", 0.1218, 0.0443, 0.8659], ["O", "8d", 0.1463, 0.5184, 0.2795], ["O", "8d", 0.1817, 0.0861, 0.4646]], "relaxed_in": "r²SCAN", "starting_structure": "a measured one from the Crystallography Open Database"}, "values": {"has_imaginary_modes": false, "highest_frequency_cm-1": 1353, "optical_frequencies_at_gamma_cm-1": [19, 43, 44, 46, 49, 53, 54, 61, 62, 64, 67, 68, 69, 70, 76, 77, 78, 78, 79, 85, 86, 86, 88, 92, 95, 95, 97, 102, 106, 112, 113, 117, 119, 120, 122, 122, 125, 136, 138, 141, 146, 157, 161, 166, 171, 199, 204, 208, 214, 225, 230, 230, 230, 239, 246, 246, 246, 251, 254, 260, 266, 284, 289, 295, 300, 316, 319, 320, 324, 325, 329, 330, 331, 337, 340, 341, 342, 346, 347, 347, 360, 393, 396, 397, 399, 400, 400, 406, 408, 451, 452, 457, 459, 466, 471, 473, 474, 483, 484, 487, 489, 489, 493, 518, 522, 526, 527, 529, 531, 558, 562, 562, 565, 629, 630, 633, 634, 650, 651, 653, 654, 761, 763, 764, 767, 769, 772, 774, 776, 859, 860, 860, 860, 970, 976, 980, 980, 988, 990, 992, 1018, 1102, 1103, 1103, 1105, 1105, 1106, 1106, 1140, 1168, 1173, 1178, 1184, 1253, 1254, 1260, 1261, 1262, 1266, 1272, 1279, 1296, 1296, 1319, 1353], "frequencies_at_zone_boundary_cm-1": {"q = (0, 0, 1/2)": [31, 31, 39, 39, 39, 39, 52, 52, 57, 57, 59, 59, 64, 64, 68, 68, 72, 72, 74, 74, 82, 82, 88, 88, 89, 89, 92, 92, 97, 97, 99, 99, 112, 112, 117, 117, 121, 121, 124, 124, 128, 128, 147, 147, 160, 160, 168, 168, 204, 204, 223, 223, 226, 226, 228, 228, 247, 247, 250, 250, 253, 253, 255, 255, 286, 286, 297, 297, 319, 319, 320, 320, 330, 330, 334, 334, 340, 340, 343, 343, 345, 345, 358, 358, 394, 394, 399, 399, 400, 400, 407, 407, 454, 454, 455, 455, 468, 468, 473, 473, 485, 485, 486, 486, 505, 505, 519, 519, 527, 527, 530, 530, 561, 561, 564, 564, 631, 631, 633, 633, 652, 652, 653, 653, 764, 764, 768, 768, 773, 773, 774, 774, 859, 859, 859, 859, 980, 980, 981, 981, 990, 990, 1019, 1019, 1102, 1102, 1104, 1104, 1106, 1106, 1136, 1136, 1169, 1169, 1182, 1182, 1253, 1253, 1261, 1261, 1263, 1263, 1276, 1276, 1296, 1296, 1345, 1345], "q = (1/2, 0, 0)": [31, 31, 43, 43, 45, 45, 48, 48, 51, 51, 53, 53, 62, 62, 68, 68, 74, 74, 81, 81, 83, 83, 84, 84, 90, 90, 91, 91, 100, 100, 102, 102, 106, 106, 120, 120, 122, 122, 128, 128, 129, 129, 139, 139, 160, 160, 169, 169, 216, 216, 218, 218, 220, 220, 223, 223, 246, 246, 247, 247, 258, 258, 274, 274, 287, 287, 296, 296, 318, 318, 324, 324, 325, 325, 329, 329, 341, 341, 343, 343, 348, 348, 352, 352, 392, 392, 399, 399, 403, 403, 405, 405, 451, 451, 458, 458, 469, 469, 472, 472, 484, 484, 488, 488, 491, 491, 520, 520, 528, 528, 529, 529, 559, 559, 565, 565, 630, 630, 634, 634, 651, 651, 654, 654, 762, 762, 764, 764, 773, 773, 775, 775, 859, 859, 860, 860, 973, 973, 984, 984, 986, 986, 1002, 1002, 1103, 1103, 1104, 1104, 1106, 1106, 1116, 1116, 1173, 1173, 1179, 1179, 1257, 1257, 1258, 1258, 1273, 1273, 1286, 1286, 1305, 1305, 1349, 1349], "q = (1/2, 0, 1/2)": [33, 33, 39, 39, 42, 42, 49, 49, 57, 57, 62, 62, 63, 63, 63, 63, 73, 73, 80, 80, 80, 80, 81, 81, 85, 85, 92, 92, 95, 95, 100, 100, 115, 115, 124, 124, 125, 125, 125, 125, 131, 131, 141, 141, 164, 164, 164, 164, 217, 217, 217, 217, 222, 222, 234, 234, 246, 246, 248, 248, 248, 248, 256, 256, 288, 288, 296, 296, 319, 319, 324, 324, 324, 324, 329, 329, 341, 341, 342, 342, 347, 347, 352, 352, 394, 394, 399, 399, 404, 404, 404, 404, 454, 454, 456, 456, 470, 470, 471, 471, 486, 486, 486, 486, 506, 506, 512, 512, 528, 528, 529, 529, 560, 560, 565, 565, 631, 631, 632, 632, 652, 652, 653, 653, 763, 763, 764, 764, 773, 773, 775, 775, 859, 859, 860, 860, 985, 985, 985, 985, 991, 991, 992, 992, 1105, 1105, 1105, 1105, 1107, 1107, 1112, 1112, 1173, 1173, 1178, 1178, 1257, 1257, 1258, 1258, 1274, 1274, 1282, 1282, 1313, 1313, 1340, 1340], "q = (0, 1/2, 1/2)": [41, 41, 46, 46, 48, 48, 50, 50, 54, 54, 58, 58, 63, 63, 64, 64, 68, 68, 76, 76, 79, 79, 82, 82, 88, 88, 97, 97, 97, 97, 107, 107, 114, 114, 119, 119, 121, 121, 123, 123, 127, 127, 142, 142, 162, 162, 163, 163, 209, 209, 213, 213, 220, 220, 227, 227, 245, 245, 246, 246, 258, 258, 260, 260, 292, 292, 300, 300, 314, 314, 325, 325, 327, 327, 331, 331, 333, 333, 342, 342, 345, 345, 347, 347, 390, 390, 397, 397, 409, 409, 409, 409, 457, 457, 458, 458, 466, 466, 474, 474, 491, 491, 494, 494, 513, 513, 515, 515, 531, 531, 535, 535, 557, 557, 564, 564, 630, 630, 630, 630, 648, 648, 650, 650, 760, 760, 764, 764, 779, 779, 780, 780, 860, 860, 860, 860, 972, 972, 982, 982, 1000, 1000, 1034, 1034, 1102, 1102, 1103, 1103, 1107, 1107, 1149, 1149, 1172, 1172, 1173, 1173, 1256, 1256, 1260, 1260, 1270, 1270, 1272, 1272, 1296, 1296, 1327, 1327], "q = (0, 1/2, 0)": [41, 41, 47, 47, 51, 51, 51, 51, 55, 55, 58, 58, 62, 62, 63, 63, 66, 66, 71, 71, 83, 83, 85, 85, 94, 94, 95, 95, 101, 101, 107, 107, 108, 108, 119, 119, 121, 121, 122, 122, 128, 128, 142, 142, 156, 156, 163, 163, 209, 209, 222, 222, 225, 225, 227, 227, 234, 234, 244, 244, 259, 259, 259, 259, 294, 294, 297, 297, 317, 317, 320, 320, 329, 329, 331, 331, 332, 332, 342, 342, 347, 347, 348, 348, 389, 389, 397, 397, 406, 406, 411, 411, 458, 458, 459, 459, 470, 470, 470, 470, 494, 494, 495, 495, 510, 510, 514, 514, 531, 531, 535, 535, 557, 557, 564, 564, 630, 630, 630, 630, 648, 648, 650, 650, 760, 760, 764, 764, 779, 779, 781, 781, 860, 860, 860, 860, 979, 979, 980, 980, 998, 998, 1033, 1033, 1102, 1102, 1102, 1102, 1106, 1106, 1151, 1151, 1171, 1171, 1173, 1173, 1256, 1256, 1260, 1260, 1269, 1269, 1273, 1273, 1295, 1295, 1327, 1327], "q = (1/2, 1/2, 1/2)": [44, 44, 44, 44, 49, 49, 49, 49, 55, 55, 55, 55, 65, 65, 65, 65, 74, 74, 74, 74, 85, 85, 85, 85, 92, 92, 92, 92, 102, 102, 102, 102, 111, 111, 111, 111, 120, 120, 120, 120, 138, 138, 138, 138, 162, 162, 162, 162, 216, 216, 216, 216, 222, 222, 222, 222, 243, 243, 243, 243, 259, 259, 259, 259, 298, 298, 298, 298, 319, 319, 319, 319, 330, 330, 330, 330, 336, 336, 336, 336, 345, 345, 345, 345, 393, 393, 393, 393, 408, 408, 408, 408, 457, 457, 457, 457, 470, 470, 470, 470, 493, 493, 493, 493, 513, 513, 513, 513, 534, 534, 534, 534, 561, 561, 561, 561, 630, 630, 630, 630, 649, 649, 649, 649, 761, 761, 761, 761, 779, 779, 779, 779, 860, 860, 860, 860, 977, 977, 977, 977, 1014, 1014, 1014, 1014, 1103, 1103, 1103, 1103, 1119, 1119, 1119, 1119, 1173, 1173, 1173, 1173, 1262, 1262, 1262, 1262, 1277, 1277, 1277, 1277, 1312, 1312, 1312, 1312], "q = (1/2, 1/2, 0)": [45, 45, 45, 45, 50, 50, 50, 50, 57, 57, 57, 57, 63, 63, 63, 63, 72, 72, 72, 72, 84, 84, 84, 84, 92, 92, 92, 92, 102, 102, 102, 102, 111, 111, 111, 111, 122, 122, 122, 122, 138, 138, 138, 138, 161, 161, 161, 161, 218, 218, 218, 218, 228, 228, 228, 228, 236, 236, 236, 236, 259, 259, 259, 259, 297, 297, 297, 297, 320, 320, 320, 320, 330, 330, 330, 330, 336, 336, 336, 336, 345, 345, 345, 345, 392, 392, 392, 392, 408, 408, 408, 408, 458, 458, 458, 458, 471, 471, 471, 471, 494, 494, 494, 494, 512, 512, 512, 512, 534, 534, 534, 534, 561, 561, 561, 561, 630, 630, 630, 630, 649, 649, 649, 649, 761, 761, 761, 761, 779, 779, 779, 779, 860, 860, 860, 860, 979, 979, 979, 979, 1012, 1012, 1012, 1012, 1103, 1103, 1103, 1103, 1119, 1119, 1119, 1119, 1173, 1173, 1173, 1173, 1263, 1263, 1263, 1263, 1276, 1276, 1276, 1276, 1312, 1312, 1312, 1312]}, "dispersion_cm-1": {"(ζ, 0, 0)": {"ζ = 0": [0, 0, 0, 19, 43, 44, 46, 49, 53, 54, 61, 62, 64, 68, 68, 70, 72, "…", 1286, 1296, 1319, 1345, 1353], "ζ = 1/4*": [23, 24, 27, 28, 37, 46, 49, 49, 51, 53, 59, 61, 62, 67, 68, "…", 1287, 1297, 1315, 1346, 1351], "ζ = 1/2": [31, 31, 43, 43, 45, 45, 48, 48, 51, 51, 53, 53, 62, 62, 68, 68, 74, 74, 81, 81, 83, 83, 84, 84, 90, 90, 91, 91, 100, 100, "…", 1258, 1258, 1273, 1273, 1286, 1286, 1305, 1305, 1349, 1349]}, "(0, ζ, 0)": {"ζ = 0": [0, 0, 0, 19, 43, 46, 49, 53, 53, 54, 61, 62, 64, 67, 68, 69, 70, "…", 1279, 1296, 1296, 1319, 1353], "ζ = 1/4*": [30, 31, 35, 46, 46, 48, 48, 51, 53, 53, 56, 59, 64, 64, 65, "…", 1278, 1296, 1296, 1319, 1343], "ζ = 1/2": [41, 41, 47, 47, 51, 51, 51, 51, 55, 55, 58, 58, 62, 62, 63, 63, 66, 66, 71, 71, 83, 83, 85, 85, 94, 94, 95, 95, 101, 101, "…", 1260, 1260, 1269, 1269, 1273, 1273, 1295, 1295, 1327, 1327]}, "(0, 0, ζ)": {"ζ = 0": [0, 0, 0, 19, 43, 44, 46, 49, 53, 54, 61, 62, 64, 67, 68, 69, 70, "…", 1280, 1296, 1296, 1338, 1353], "ζ = 1/4*": [17, 21, 28, 33, 40, 45, 47, 49, 53, 53, 61, 62, 66, 66, 68, "…", 1279, 1296, 1296, 1340, 1350], "ζ = 1/2": [31, 31, 39, 39, 39, 39, 52, 52, 57, 57, 59, 59, 64, 64, 68, 68, 72, 72, 74, 74, 82, 82, 88, 88, 89, 89, 92, 92, 97, 97, "…", 1261, 1261, 1263, 1263, 1276, 1276, 1296, 1296, 1345, 1345]}}, "density_of_states": {"bin_width_cm-1": 100, "percent_of_modes": [18, 11, 12, 12, 10, 7, 5, 5, 2, 3, 1, 7, 5, 2]}, "mean_frequency_cm-1": 486, "mean_frequency_by_element_cm-1": {"Cs": 58, "Ca": 231, "P": 633, "O": 512}, "debye_temperature_of_the_mean_frequency_K": 932, "widest_gap_cm-1": 110, "branch_groups": [{"branches": 48, "range_cm-1": [0, 172], "kinetic_energy_percent": {"O": 56, "Cs": 25, "P": 16}}, {"branches": 20, "range_cm-1": [199, 300], "kinetic_energy_percent": {"O": 52, "Ca": 43}}, {"branches": 16, "range_cm-1": [314, 360], "kinetic_energy_percent": {"O": 84, "P": 11}}, {"branches": 8, "range_cm-1": [389, 411], "kinetic_energy_percent": {"O": 81, "P": 16}}, {"branches": 8, "range_cm-1": [451, 474], "kinetic_energy_percent": {"O": 59, "P": 40}}, {"branches": 12, "range_cm-1": [483, 535], "kinetic_energy_percent": {"O": 71, "P": 28}}, {"branches": 4, "range_cm-1": [557, 565], "kinetic_energy_percent": {"O": 83, "P": 16}}, {"branches": 4, "range_cm-1": [629, 634], "kinetic_energy_percent": {"O": 69, "P": 31}}, {"branches": 4, "range_cm-1": [648, 656], "kinetic_energy_percent": {"O": 65, "P": 35}}, {"branches": 8, "range_cm-1": [760, 783], "kinetic_energy_percent": {"P": 56, "O": 44}}, {"branches": 4, "range_cm-1": [859, 860], "kinetic_energy_percent": {"O": 89, "P": 11}}, {"branches": 8, "range_cm-1": [970, 1042], "kinetic_energy_percent": {"O": 81, "P": 19}}, {"branches": 8, "range_cm-1": [1101, 1151], "kinetic_energy_percent": {"O": 77, "P": 22}}, {"branches": 4, "range_cm-1": [1168, 1184], "kinetic_energy_percent": {"O": 69, "P": 31}}, {"branches": 8, "range_cm-1": [1253, 1287], "kinetic_energy_percent": {"O": 55, "P": 45}}, {"branches": 4, "range_cm-1": [1295, 1353], "kinetic_energy_percent": {"O": 56, "P": 44}}], "zero_point_energy_meV_per_atom": 90.3, "vibrational_free_energy_meV_per_atom": {"50 K": 90, "100 K": 87, "200 K": 76, "298 K": 59, "600 K": -27, "1000 K": -191}, "vibrational_entropy_J_per_K_mol_atoms": {"50 K": 2.7, "100 K": 7.0, "200 K": 14.2, "298 K": 20.1, "600 K": 33.4, "1000 K": 44.9}, "isochoric_heat_capacity_J_per_K_mol_atoms": {"50 K": 4.4, "100 K": 8.0, "200 K": 13.1, "298 K": 16.4, "600 K": 21.4, "1000 K": 23.4}, "isochoric_specific_heat_at_298_K_J_per_g_K": 0.561, "mean_on_site_force_constant_N_per_m": {"Cs": 31, "Ca": 144, "P": 1039, "O": 381}, "rms_displacement_along_one_axis_at_298_K_Å": {"Cs": 0.145, "Ca": 0.093, "P": 0.101, "O": 0.136}, "rms_displacement_along_one_axis_at_0_K_Å": {"Cs": 0.049, "Ca": 0.048, "P": 0.046, "O": 0.067}, "rms_displacement_by_axis_at_298_K_Å": {"Cs": {"a": 0.149, "b": 0.16, "c": 0.124}, "Ca": {"a": 0.095, "b": 0.094, "c": 0.091}, "P": {"a": 0.108, "b": 0.098, "c": 0.097}, "O": {"a": 0.141, "b": 0.14, "c": 0.127}}}, "ground_state": {"method": "r²SCAN", "program": "dft", "energy_above_hull_meV_per_atom": 0, "magnetic_order": "none"}, "notes_on_the_results": {"notes": ["The optical frequencies at Γ are without the shift of the longitudinal modes, which takes none above the highest.", "The zone's boundary is listed only where a wave doubles the cell. The softest mode there has 58% of its kinetic energy on Cs, 22% on O and 14% on P, and moves the atoms mostly along b. Cs moves furthest."]}, "run_times": {"this_property": ["r²SCAN single point, 206 runs: from 11 s (56 atoms, 16 k-points) to 2.2 min (112 atoms, 8 k-points) on 16 vCPUs, summing to 2.3 h.", "r²SCAN DFPT permittivity and Born charges with their ground state (56 atoms, 12 k-points, further k-points of its own for the field's response): 26 s on 16 vCPUs (AMD EPYC).", "phonopy, phonon spectrum and thermal properties from given force constants (56 atoms): 14 s on 4 vCPUs (AMD EPYC).", "phonopy, phonon density of states from given force constants (56 atoms): 5 s on 4 vCPUs (AMD EPYC).", "phonopy, phonon dispersion from given force constants (56 atoms): 4 s on 4 vCPUs (AMD EPYC).", "Together these used 36 vCPU-hours."]}}